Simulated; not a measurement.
{"formula": "Tl2CdI2Cl2", "space_group": "I4/mmm", "property": "refractive index and optical absorption", "method": {"name": "r²SCAN+rVV10 by independent particles, moved to HSE06's gap, without excitons, local fields, phonons or spin–orbit coupling", "program": "dft", "known_error": "In our tests on 54 crystals with direct gaps over 1.2 eV, it missed the refractive index measured below the gap by 3% on average, while Abbe numbers were about a quarter too high, and absorption near the edge was often only half the measured."}, "notes": ["If p, d or f levels of Tl and I form a band edge, spin–orbit coupling mixes them, which can brighten a weak or forbidden transition, though not one that parity forbids.", "The onsets share the error of HSE06's gap. In our tests on ten halides of Tl or Pb, HSE06 without spin–orbit coupling missed the measured gap by 0.3 eV on average, either way.", "In our tests on five halides of Tl or Pb, HSE06's gap with the coupling was 0.4 to 1.0 eV narrower than the measured one.", "The remaining notes are on the crystal's structure and ground state.", "Without spin–orbit coupling, the gap in r²SCAN+rVV10 of a halide of Tl or Pb is typically about 10% too narrow.", "With spin–orbit coupling a gap in r²SCAN+rVV10 is usually too narrow, so it needn't be nearer the real one than the gap without."], "caution": "Some of these results are doubtful; see the notes after them.", "values": {"refractive_index_at_long_wavelengths": 2.19, "electronic_permittivity": 4.79, "refractive_index_at_589_nm": 2.29, "refractive_index_at_589_nm_by_polarisation": {"across c": 2.27, "along c": 2.35}, "birefringence_at_long_wavelengths": 0.065, "birefringence_at_589_nm": 0.083, "abbe_number": 15, "onset_of_direct_absorption_at_1_per_μm_eV": 3.6, "onset_above_band_gap_eV": 0.66, "onset_of_direct_absorption_at_10_per_μm_eV": 4.32, "direct_absorption_at_589_nm_per_μm": 0, "efficiency_of_an_ideal_solar_cell_0.5_μm_thick_by_direct_absorption_percent": 0.9}, "structure": {"cell": {"a": 5.161, "c": 17.365}, "sites": [["Tl", "4e", 0, 0, 0.3692], ["Cd", "2a", 0, 0, 0], ["I", "4e", 0, 0, 0.17], ["Cl", "4c", 0, 0.5, 0]], "relaxed_in": "r²SCAN+rVV10", "starting_structure": "a calculated one from the Alexandria database"}, "ground_state": {"method": "r²SCAN+rVV10", "program": "dft", "energy_above_hull_meV_per_atom": 15, "magnetic_order": "none"}, "notes_on_the_results": {"notes": ["Every transition is moved up by 0.57 eV, which makes the least direct gap 3.41 eV, as in HSE06. The band gap in HSE06 is 2.94 eV, and without phonons nothing is absorbed between the two.", "The transition across r²SCAN+rVV10's least direct gap, at Γ, is weak: its Kane energy 2|p|²/m is 0.69 eV, as a mean over polarisations (1.0 across c and 0.00 along c). That is summed over the 2 transitions within about 0.03 eV of the lowest. The first transition at that point whose mean Kane energy is 1 eV or more lies 0.21 eV higher.", "The polarisations' onsets lie close together: their spread, from where one reaches 1 per μm to where all do, is 0.01 eV.", "Up to 10 eV, the mean ε₂, smoothed by 0.1 eV, has peaks of 11 at 5.2 eV and 4.3 at 9.5 eV.", "Sunlight (AM1.5G) offers 2.2 mA/cm² above the band gap of 2.94 eV, of which a film 500 nm thick on a mirror, with no reflection at its front, absorbs 0.4 by direct transitions. With only the radiative loss of a perfect absorber with that gap, a film's efficiency would be 0.9%. With so indirect a gap a real film also absorbs with a phonon's help, as silicon does, and could be far more efficient.", "Spin–orbit coupling, which is left out, narrows the least direct gap by 0.38 eV, and may move the onsets by as much. A solar cell's efficiency could be far from this one."]}, "run_times": {"this_property": ["HSE06 single point with band energies (7 atoms, 75 k-points, bands at 8 k-points): 27 s on 16 vCPUs (Intel Xeon).", "r²SCAN+rVV10 single point with independent-particle optics (7 atoms, 72 k-points, 88 bands, k·p interpolation between the k-points): 27 s on 4 vCPUs (AMD EPYC).", "r²SCAN+rVV10 single point with independent-particle optics (7 atoms, 72 k-points, 1 k-point for the optics, 17 empty bands): 14 s on 4 vCPUs (AMD EPYC).", "Together these used 9.9 vCPU-minutes."]}}